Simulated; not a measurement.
{"formula": "Ag3SbO4", "space_group": "P4_122", "property": "spin–orbit splittings at the band edges", "method": {"name": "r²SCAN with spin–orbit coupling", "program": "dft", "known_error": "In our tests on 11 semiconductors with no atom heavier than tellurium, r²SCAN's split-off energies were typically 5% under the measured ones (in Carrier and Wei, arXiv:cond-mat/0403409), while its gaps are usually too narrow, and its spin splittings have had only one test against measurement (Sakano et al., arXiv:1205.3005)."}, "notes": ["The bands, and so the gap, were made self-consistent with spin–orbit coupling, with no atom moved.", "Coordinates of k are in the reciprocal axes of the conventional cell.", "The remaining notes are on the crystal's structure and ground state.", "r²SCAN puts Cu's and Ag's filled d levels too high, so such a compound's gap is typically 0.8 to 1.5 eV too narrow, and can close."], "caution": "Some of these results are doubtful; see the notes after them.", "structure": {"cell": {"a": 7.15, "c": 8.735}, "sites": [["Ag", "4a", 0, 0.1804, 0], ["Ag", "4a", 0, 0.7374, 0], ["Ag", "4b", 0.5, 0.7992, 0], ["Sb", "4b", 0.5, 0.2791, 0], ["O", "8d", 0.0866, 0.3047, 0.7337], ["O", "8d", 0.3042, 0.4842, 0.9799]], "relaxed_in": "r²SCAN", "starting_structure": "a calculated one from the Materials Project"}, "values": {"r²SCAN_gap_without_the_coupling_eV": 0.25, "r²SCAN_gap_with_the_coupling_eV": 0.23, "valence_top_at": "near k = (0.5, 0.5, 0.42)", "conduction_bottom_at": "Γ", "valence_spin_splitting_meV": 15, "valence_spin_splitting_coefficient_α_eV_Å": 0.13, "conduction_spin_splitting_meV": 0, "conduction_spin_splitting_coefficient_α_eV_Å": "under 0.05"}, "ground_state": {"method": "r²SCAN", "program": "dft", "energy_above_hull_meV_per_atom": 6, "magnetic_order": "none"}, "notes_on_the_results": {"notes": ["r²SCAN's gap with the coupling, 0.23 eV, is well under HSE06's with spin–orbit coupling, 1.04, which can make the spin splittings many times too large.", "Without the coupling, neither edge is a threefold level that lies clear of the other bands, so no split-off energy is given.", "Spins at the valence edge: the band's two branches lie 15 meV apart. The edge lies 0.060 Å⁻¹ from A, where time reversal makes them meet, and 3.0 meV higher than the band there. Near A they part by 2αk, with a linear coefficient α of 0.13 eV Å along [0 0 1] and next to nothing across it. The spins keep mostly to one axis, along [0 0 1]. Their component along it makes up 100% of their squared length, with each direction of k weighted by its splitting squared. Rashba's pattern makes up 0% of the spins' squared length, with the same weights.", "Spins at the conduction edge: the band's two branches lie within 1 meV of each other. Near Γ they have no splitting that is linear in k, or one with a coefficient under 0.05 eV Å. The fit gives about 0.032, which is too small to be resolved here."]}, "run_times": {"this_property": ["r²SCAN+SOC single point with band energies (32 atoms, 36 k-points, with a search for the band edges over many further k-points): 2.5 min on 16 vCPUs (AMD EPYC)."]}}